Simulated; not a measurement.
{"formula": "BaMgTe2", "space_group": "Pnma", "property": "point defect", "of": {"defect": "Mg on Ba's site"}, "method": {"name": "HSE06 supercell at one k-point, with the atoms held where r²SCAN+rVV10 left them after a search in PBEsol, and corrected for its size", "program": "VASP 6.6.1, with our DFT code for the band gap and the permittivities, and pydefect 0.10.1 for the correction"}, "notes": ["Charges from +2 to −2 were calculated, in a supercell of 64 atoms whose images lie 12.2 Å apart. There, at one mean-value k-point, away from Γ, VASP relaxed 16 defect structures with PBEsol, and then, with r²SCAN+rVV10, the best at each charge that the defect held. A relaxation stops, often at its first step in the second functional, once it is predicted to gain under 4 meV more in the first or 8 meV in the second, and that gain is counted. One that runs out of steps may have up to 50 meV left. The size correction (after Kumagai and Oba) uses a static permittivity of 11 to 25 by axis.", "An electron that might trap itself beside it wasn't sought.", "The remaining notes are on the crystal's structure and ground state.", "The gap in r²SCAN+rVV10 is typically 20 to 30% too narrow, by our tests.", "With spin–orbit coupling a gap in r²SCAN+rVV10 is usually too narrow, so it needn't be nearer the real one than the gap without."], "caution": "Some of these results are doubtful; see the notes after them.", "structure": {"cell": {"a": 8.009, "b": 4.632, "c": 14.987}, "sites": [["Ba", "4c", 0.1248, 0.25, 0.1408], ["Mg", "4c", 0.4112, 0.25, 0.8927], ["Te", "4c", 0.1259, 0.25, 0.7535], ["Te", "4c", 0.2201, 0.25, 0.4765]], "relaxed_in": "r²SCAN+rVV10", "starting_structure": "a calculated one from the Alexandria database"}, "values": {"stable_charges": null, "transition_levels": null}, "ground_state": {"method": "r²SCAN+rVV10", "program": "our DFT code", "energy_above_hull_meV_per_atom": 37, "magnetic_order": "none"}, "notes_on_the_results": {"notes": ["VASP then ran HSE06 on three of the defect's structures and on the perfect cell, with the atoms held. Those are the states that were stable in r²SCAN or might become so, and the hybrid hasn't tested any other charge. The valence-band top is the perfect cell's highest level, moved by r²SCAN's step from its k-point to the true top, and the gap of 1.9 eV is HSE06's by our DFT code. These values leave out spin–orbit coupling, which narrows the ground state's gap by 0.12 eV.", "Its levels in HSE06 aren't settled, since the study in r²SCAN, with self-interaction taken out, traps a hole on it, and the hybrid binds it less than that study does, and by under 0.6 eV if at all, on a structure from that study.", "Counting from the valence-band top, the study from r²SCAN+rVV10's energies, in the same gap, has (+1/0) at 0.36 eV. That study's energy at a charge of +1 isn't plain r²SCAN's, whose self-interaction tends to spread a carrier. The trapped hole's energy is taken from its orbital, as calculated in the same structure without that carrier. Not all of that study's levels are settled.", "These further numbers aren't settled. By HSE06's own states, at +1 and 0, (+1/0) lies 0.18 eV above the valence-band top. The energy of so spread a hole depends on the cell. At its one k-point, the perfect crystal's highest filled level lies 0.03 eV below the valence-band top, and the hole gains up to 0.06 eV by exchange with itself."], "on_the_method": {"known_error": "This sort of defect wasn't checked systematically, but donors' levels deeper than 0.1 eV were 0.3 eV from measured ones on average, and anion vacancies' 0.5 eV."}}, "run_times": {"this_property": ["Our DFT code, r²SCAN single point, 2 runs (16 atoms): 25 s (24 k-points) and 34 s (72 k-points) on 4 vCPUs (Intel Xeon).", "Our DFT code, r²SCAN single point with band energies (16 atoms, 24 k-points, bands at 86 k-points): 40 s on 4 vCPUs (Intel Xeon 6975P-C).", "Our DFT code, r²SCAN single point with band energies (16 atoms, 24 k-points, bands at 7 k-points): 5 s on 16 vCPUs (AMD EPYC).", "Our DFT code, HSE06 single point (16 atoms, 30 k-points): 90 s on 32 vCPUs (AMD EPYC).", "Our DFT code, r²SCAN single point with band energies (16 atoms, 32 k-points, bands at 4 k-points): 21 s on 4 vCPUs (AMD EPYC).", "Our DFT code, r²SCAN DFPT Γ-point phonons, permittivity and Born charges with their ground state (16 atoms, 30 k-points, further k-points of its own for the field's response): 86 s on 16 vCPUs (AMD EPYC).", "pydefect, finite-size charge corrections, 22 runs: 2 to 6 s each on 4 vCPUs, summing to 68 s.", "Its runs, timed or not, include those on the perfect crystal, and the semilocal search for the defect's structures."]}}